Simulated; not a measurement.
{"formula": "CaCuCl3", "space_group": "C2/c", "property": "orbital make-up of the electronic states", "method": {"name": "r²SCAN+rVV10, with Löwdin's projections of the states", "program": "our DFT code", "known_error": "In our tests on 61 crystals, our DFT code and VASP agreed within 0.05 eV on a centre and 1 point on a share nine times in ten, but another choice of orbitals often changes a share by 10 to 60% of itself, and typically moves a centre by 0.1 eV, or by 0.3 for an early metal's d and 0.7 for a metal's p."}, "notes": ["Our DFT code projects the states on free atoms' orbitals, made orthogonal by Löwdin's method, and our own script averages over energy, so counts and shares are approximate.", "A shell's centre is the mean energy of the middle 80% of its filled states, over all its element's atoms, and its marks are the means around their 10% and 90% points. Its count includes its share of the bonds, so a formally empty shell has one too.", "Energies are from the valence-band top, and states are counted down to −12 eV, or −17 for Cl 3p. A shell may have gaps between its marks, so its centre is a mean and needn't be a level. Weight in a distant band can pull a mark far out, and the centre too.", "The shares of the highest filled and the lowest empty state are means over any states that are degenerate with them. Those within 0.3 eV can differ, since a flatter band nearby can outweigh that state.", "The empty d shell of Ca is projected on for the shares, and not for the counts.", "The d shell of Ca is wide enough to take in part of the neighbours' states, so its weight in the filled states can be too high.", "The remaining notes are on the crystal's structure and ground state.", "r²SCAN binds monovalent Cu in halides too weakly against divalent Cu and the metal, by 0.3 to 0.5 eV for each Cu atom in our tests against measurement. So it makes the real CuCl, CuBr and CuI unstable, and halides with less Cu too stable.", "r²SCAN+rVV10 puts Cu's and Ag's filled d levels too high, so such a compound's gap is typically 1 to 2 eV too narrow, and can close."], "caution": "Some of these results are doubtful; see the notes after them.", "values": {"filled_shells": {"Cu 3d": {"electrons_per_atom": 9.8, "centre_eV": -0.87, "lower_mark_eV": -2.8, "upper_mark_eV": -0.2}, "Cl 3p": {"electrons_per_atom": 5.7, "centre_eV": -4.04, "lower_mark_eV": -5.2, "upper_mark_eV": -2.6}}, "shares_within_0.3_eV_of_the_valence_band_top_percent": {"Cu 3d": 79, "Cl 3p": 18, "Ca 3d": 1, "the rest": 3}, "shares_within_0.3_eV_of_the_conduction_band_bottom_percent": {"Cl 3p": 12, "Cu 3d": 6, "Ca 3d": 3, "the rest": 79}, "shares_of_the_highest_filled_state_percent": {"Cu 3d": 76, "Cl 3p": 21, "Ca 3d": 1, "the rest": 2}, "shares_of_the_lowest_empty_state_percent": {"Cl 3p": 9, "Cu 3d": 6, "Ca 3d": 2, "the rest": 83}}, "structure": {"cell": {"a": 11.924, "b": 11.736, "c": 6.937, "beta": 101.59}, "sites": [["Ca", "4e", 0, 0.0884, 0.25], ["Ca", "4e", 0, 0.7327, 0.25], ["Cu", "8f", 0.1137, 0.4175, 0.2835], ["Cl", "8f", 0.1201, 0.0883, 0.6283], ["Cl", "8f", 0.128, 0.2526, 0.1222], ["Cl", "8f", 0.1325, 0.4224, 0.612]], "relaxed_in": "r²SCAN+rVV10", "starting_structure": "a calculated one from the Alexandria database"}, "ground_state": {"method": "r²SCAN+rVV10", "program": "our DFT code", "energy_above_hull_meV_per_atom": 43, "magnetic_order": "none"}, "notes_on_the_results": {"notes": ["The rest of the states lies in shells that aren't named, such as most elements' outer s, or in no orbital, as between the atoms. At the conduction-band bottom it is so large that the named shells are a poor description. Most metals' empty p shells aren't projected on, so their neighbours' counts and shares take in part of that weight.", "The remaining notes are on the crystal's structure and ground state.", "The crystal's strongest bonds, judged by their lengths, formed layers before its relaxation, and now form a three-dimensional network."]}, "run_times": {"this_property": ["Our DFT code, r²SCAN+rVV10 single point with density of states, 2 runs (20 atoms, 36 k-points, 392-point k-mesh for the density of states): 72 to 82 s each on 16 vCPUs (Intel Xeon).", "Of these, the runs added for the analysis of the shells (methods run: r²SCAN+rVV10) used 22 vCPU-minutes.", "Of these, the runs added for the analysis of the band edges (methods run: r²SCAN+rVV10) used 19 vCPU-minutes.", "A calculation may also rest on runs that weren't added for it."]}}